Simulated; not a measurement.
{"formula": "Ba2ZnMoO6", "space_group": "Fm-3m", "property": "lattice thermal conductivity", "of": {"temperature_K": 600}, "method": {"name": "the phonons' Boltzmann equation with three-phonon, four-phonon and isotope scattering, and wave-like tunnelling between branches, on forces from r²SCAN", "program": "The DFT code, phono3py 4.13 and FourPhonon 1.3, with our own scripts for the force constants", "known_error": "In our test of r²SCAN near 300 K on 7 crystals with such strongly damped phonons, it was typically a factor of 1.4 from the measured value, and mostly too low."}, "notes": ["The crystal is taken as perfectly ordered, and any mixing of its elements on one kind of site, as in a solid solution, would usually lower the conductivity, and greatly if their masses differ widely.", "The conductivity is a mean over directions, for the perfect lattice as it is at 0 K, whether or not that survives to this temperature.", "The force constants were fitted to the forces in 52 randomly displaced supercells, with Born charges found by perturbation theory with r²SCAN.", "The strongest bonds set the cubic forces' share, which says little of a loosely held atom.", "The carriers' medians are weighted by the heat that each mode carries, and that of the free path needn't be the product of the other two. These medians follow whichever modes still carry the heat, so more scattering can raise them.", "Branches are counted from the lowest at each wavevector.", "The phonons' mesh has 729 wavevectors, and a listed mode's share of the heat is that of all its equivalent wavevectors together. The modes nearest Γ also stand for the longer waves that the mesh misses, so their shares, and those of the lowest frequencies, depend on the mesh. The four-phonon rates are sampled at random, so the lifetime and share of a mode that is scattered mostly that way can be far off.", "Tunnelling between branches is in the conductivity, and is left out of the shares of the heat and of the medians.", "The grains' walls are taken to scatter every phonon.", "Wavevectors q are in the reciprocal axes of the conventional cell.", "The remaining notes are on the crystal's structure and ground state.", "The gap in r²SCAN is typically 20 to 30% too narrow, by our tests."], "caution": "Some of these results are doubtful; see the notes after them.", "structure": {"cell": {"a": 8.111}, "sites": [["Ba", "8c", 0.25, 0.25, 0.25], ["Zn", "4a", 0, 0, 0], ["Mo", "4b", 0.5, 0.5, 0.5], ["O", "24e", 0.2626, 0, 0]], "relaxed_in": "r²SCAN", "starting_structure": "a calculated one from the Materials Cloud three-dimensional crystals database, as copied in the data set Massive Atomic Diversity"}, "values": {"conductivity_W_per_m_K": 2.2, "isotopically_pure_conductivity_W_per_m_K": 2.2, "conductivity_in_100_nm_grains_W_per_m_K": 2.0, "frequency_below_which_heat_is_carried_in_100_nm_grains_cm-1": {"50%": 85, "90%": 375}, "percent_of_heat_by_the_lowest_three_branches_in_100_nm_grains": 54, "lattice_thermal_diffusivity_mm2_per_s": 0.76, "isochoric_heat_capacity_MJ_per_m3_K": 2.94, "heat_carriers": {"median_free_path_nm": 4.7, "median_speed_km_per_s": 2.8, "median_lifetime_ps": 2.0, "percent_of_heat_capacity_that_carries_half_the_heat": 1.4}, "frequency_below_which_heat_is_carried_cm-1": {"50%": 78, "90%": 358}, "percent_of_heat_by_frequency_cm-1": {"0 to 50": 35, "50 to 100": 25, "100 to 150": 10, "150 to 200": 9, "200 to 250": 7, "250 to 300": 2, "300 to 350": 0, "350 to 400": 3, "400 to 450": 3, "over 450": 4}, "percent_of_heat_by_branch": {"1": 15, "2": 20, "3": 25, "4": 3, "5": 2, "6": 2, "7 to 30": 33}, "modes_that_carry_the_most_heat": [{"branch": 3, "at": "q = (1/9, 1/9, 1/9)", "equivalent_wavevectors": 8, "frequency_cm-1": 49, "speed_km_per_s": 6.0, "lifetime_ps": 9.4, "percent_of_heat": 12.1}, {"branch": 1, "at": "q = (2/9, 0, 0)", "equivalent_wavevectors": 6, "frequency_cm-1": 33, "speed_km_per_s": 3.3, "lifetime_ps": 16, "percent_of_heat": 4.7}, {"branch": 2, "at": "q = (2/9, 0, 0)", "equivalent_wavevectors": 6, "frequency_cm-1": 33, "speed_km_per_s": 3.3, "lifetime_ps": 16, "percent_of_heat": 4.7}, {"branch": 3, "at": "q = (1/3, 1/9, 1/9)", "equivalent_wavevectors": 24, "frequency_cm-1": 83, "speed_km_per_s": 4.8, "lifetime_ps": 2.6, "percent_of_heat": 4.5}, {"branch": 3, "at": "q = (2/9, 2/9, 0)", "equivalent_wavevectors": 12, "frequency_cm-1": 74, "speed_km_per_s": 5.1, "lifetime_ps": 3.2, "percent_of_heat": 3.6}, {"branch": 2, "at": "q = (2/9, 2/9, 0)", "equivalent_wavevectors": 12, "frequency_cm-1": 45, "speed_km_per_s": 3.1, "lifetime_ps": 8.5, "percent_of_heat": 3.4}, {"branch": 2, "at": "q = (1/3, 1/9, 1/9)", "equivalent_wavevectors": 24, "frequency_cm-1": 49, "speed_km_per_s": 2.9, "lifetime_ps": 3.7, "percent_of_heat": 2.3}, {"branch": 2, "at": "q = (1/9, 1/9, 1/9)", "equivalent_wavevectors": 8, "frequency_cm-1": 22, "speed_km_per_s": 2.8, "lifetime_ps": 6.4, "percent_of_heat": 1.7}], "heat_capacity_weighted_anharmonic_linewidth_percent_of_frequency": 6.6, "cubic_forces_at_classical_thermal_displacements_percent_of_harmonic": 22, "four_phonon_percent_of_heat_carrying_phonons_scattering": 19, "tunnelling_percent_of_conductivity": 24}, "ground_state": {"method": "r²SCAN", "program": "dft", "energy_above_hull_meV_per_atom": 0, "magnetic_order": "none"}, "notes_on_the_results": {"notes": ["The conductivity would be 25% higher without four-phonon scattering, and unchanged in the relaxation-time approximation.", "Our own correction for the longest sound waves, which phono3py's mesh samples poorly, gives 10% of the conductivity.", "Tunnelling isn't calculated again for the mean values without four-phonon scattering, with one isotope of each element and in grains, but is held at 0.53 W/(m K).", "By the fitted force constants, the lowest optical mode at Γ is 121 cm⁻¹, with 100% of its kinetic energy on Ba; and the lowest mode of the waves that double the cell, at L, is 79 cm⁻¹, moving the atoms mostly across the wavevector, with 70% of its kinetic energy on Ba, 18% on Mo and 12% on O.", "At 600 K its phonons are strongly damped. Heat then also shifts their frequencies, which is left out, and can change the value by a third or more.", "A separate calculation of its harmonic spectrum, by frozen waves, found no imaginary mode at its own wavevectors."]}, "run_times": {"this_property": ["Drawing of randomly displaced supercells: 1 s on 4 vCPUs (Intel Xeon).", "r²SCAN single point, 40 runs: from 14 s (30 atoms, 12 k-points) to 49 s (40 atoms, 12 k-points) on 4 vCPUs (AMD EPYC), summing to 18 min.", "r²SCAN single point, 16 runs (50 atoms): from 9 s to 12 s (both of those: 9 k-points) on 16 vCPUs (AMD EPYC), summing to 2.9 min.", "r²SCAN DFPT permittivity and Born charges with their ground state (10 atoms, 5×5×5 k-mesh, further k-points of its own for the field's response): 23 s on 4 vCPUs (AMD EPYC).", "phono3py and FourPhonon, phonon Boltzmann transport with three-phonon scattering and randomly sampled four-phonon processes, after a fit of force constants to given forces (10 atoms, 729 three-phonon q-points): 54 s on 16 vCPUs (AMD EPYC).", "Together these used 2.2 vCPU-hours."]}}